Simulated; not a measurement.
{"formula": "Sr14Nb6O29", "space_group": "P1", "property": "elastic stiffness", "method": {"name": "r²SCAN, from the stresses under small strains with the atoms relaxed, at 0 K", "program": "dft", "known_error": "In our tests of r²SCAN on semiconductors and insulators without moments, the bulk modulus was typically 6% from the measured one (167 crystals), and the shear modulus 4%, mostly too high (57)."}, "notes": ["The remaining notes are on the crystal's structure and ground state.", "In a wide-gap oxide of Ti, V, Nb, Ta, Mo or W, the gap in r²SCAN is typically 0 to 15% below the measured edge of absorption, by our tests."], "caution": "Some of these results are doubtful; see the notes after them.", "structure": {"cell": {"a": 6.013, "b": 6.001, "c": 24.527, "alpha": 87.3, "beta": 85.2, "gamma": 60.52}, "sites": [["Sr", "1a", 0, 0, 0], ["Sr", "1a", 0.0072, 0.0224, 0.8576], ["Sr", "1a", 0.1555, 1.0636, 0.5353], ["Sr", "1a", 0.2407, 1.0328, 0.3918], ["Sr", "1a", 0.3579, 0.348, 0.7596], ["Sr", "1a", 0.3349, 0.3564, 0.0257], ["Sr", "1a", 0.4938, 0.3772, 0.6133], ["Sr", "1a", 0.5151, 0.3961, 0.4709], ["Sr", "1a", 0.6158, 0.8836, 0.2366], ["Sr", "1a", 0.7125, 0.6611, 0.7815], ["Sr", "1a", 0.658, 0.6844, 0.9207], ["Sr", "1a", 0.7956, 0.7424, 0.6363], ["Sr", "1a", 0.927, 0.6932, 0.376], ["Sr", "1a", 1.003, 0.1423, 0.1579], ["Nb", "1a", 0.1595, 0.9606, 0.697], ["Nb", "1a", 0.3346, 0.3474, 0.8919], ["Nb", "1a", 0.363, 0.5188, 0.1893], ["Nb", "1a", 0.6316, 0.6655, 0.0793], ["Nb", "1a", 0.5966, 0.3721, 0.3118], ["Nb", "1a", 0.8448, 0.7229, 0.5046], ["O", "1a", 0.0381, 0.4478, 0.8468], ["O", "1a", 0.0302, 0.7588, 0.2022], ["O", "1a", 0.1015, 0.632, 0.9435], ["O", "1a", 0.0863, 0.4073, 0.4581], ["O", "1a", 0.1397, 0.6373, 0.5509], ["O", "1a", 0.022, 0.1691, 0.7589], ["O", "1a", 0.3903, 0.1067, 0.677], ["O", "1a", 0.2462, 0.1122, 0.9342], ["O", "1a", 0.3084, 0.6517, 0.109], ["O", "1a", 0.3311, 0.2319, 0.1774], ["O", "1a", 0.3658, 0.6709, 0.2682], ["O", "1a", 0.4194, 0.5853, 0.8442], ["O", "1a", 0.3854, 0.562, 0.3737], ["O", "1a", 0.475, 0.6887, 0.0146], ["O", "1a", 0.4886, 0.6318, 0.6965], ["O", "1a", 0.569, 0.0521, 0.8396], ["O", "1a", 0.5704, 0.7949, 0.4551], ["O", "1a", 0.5851, 1.0643, 0.3311], ["O", "1a", 0.6387, 0.2495, 0.9368], ["O", "1a", 0.6025, 1.025, 0.5502], ["O", "1a", 0.6494, 0.6025, 0.1608], ["O", "1a", 0.6724, 0.2544, 0.2334], ["O", "1a", 0.6738, 0.9506, 0.0676], ["O", "1a", 0.7461, 0.5044, 0.5517], ["O", "1a", 0.9374, 0.353, 0.0646], ["O", "1a", 0.9018, 0.3543, 0.3273], ["O", "1a", 1.008, 0.7375, 0.7187], ["O", "1a", 0.9727, 0.0716, 0.6346], ["O", "1a", 0.9404, 0.9518, 0.456]], "relaxed_in": "r²SCAN", "starting_structure": "a calculated one from the Materials Project"}, "values": {"bulk_modulus_GPa": null, "shear_modulus_GPa": null, "young_modulus_GPa": null, "poisson_ratio": null, "elastically_stable": null, "elastic_constants_GPa": null, "density_g_per_cm3": 4.86}, "ground_state": {"method": "r²SCAN", "program": "dft", "energy_above_hull_meV_per_atom": 56, "magnetic_order": "none"}, "notes_on_the_results": {"notes": ["A strain of about 1% moves atoms by up to 1.69 Å, and that cell ends about 13 meV per atom below the relaxed crystal. So the crystal is unstable, or only a small barrier keeps it from a lower structure, and there are no reliable elastic constants. Atoms of the site O9, counting that element's sites in the structure's order, move furthest, one of them roughly along [1−10], under the strain ε₃ = +1% (x along a and y in the plane of a and b).", "A linear fit to the stresses all the same gives, in GPa, C₁₁ = 126, C₁₂ = 56.9, C₁₃ = 50.5, C₂₂ = 132, C₂₃ = 47.4, C₃₃ = 174, C₄₄ = 35.9, C₅₅ = 29.5, C₆₆ = 36.2, C₁₄ = −10.4, C₁₅ = −1.8, C₁₆ = 0.6, C₂₄ = −2.2, C₂₅ = −5.7, C₂₆ = −0.4, C₃₄ = −17.3, C₃₅ = 4.0, C₃₆ = −9.0, C₄₅ = 8.9, C₄₆ = −2.1, C₅₆ = −2.2 (atoms relaxed under strains of about 1%, x along a and y in the plane of a and b). Hill's mean of those gives a bulk modulus of 80.6 GPa and a shear modulus of 36.5 GPa. These numbers may be far off, and don't count as results.", "That fit includes the lower structure's stress, so its numbers aren't this crystal's.", "The remaining notes are on the crystal's structure and ground state.", "The crystal's relaxation moved far from the starting structure."]}, "run_times": {"this_property": ["r²SCAN relaxation in a fixed cell for the elastic constants, 12 runs (49 atoms, 30 k-points): from 78 s (7 steps) to 7.5 min (16 steps) on 16 vCPUs, summing to 50 min."]}}